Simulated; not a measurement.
{"series": "Core levels after adsorption of the hydrides of Ge, As, Se and Br on bare Mo(110)", "what_changes": "the element", "about": "These values are gathered from the members' own records, and the series may have further members that aren't given here. A pair of members is compared in the methods that have both. The methods disagree on it if two put it in opposite orders, each by more than any stated margin, and it's otherwise too close to tell if one is within that margin. Signs are counted likewise. A percentage is null where the mean size is within the margin. Agreement between methods doesn't show that they're right.", "quantities": [{"quantity": "shift of the named atom's line from the free molecule's, in eV", "methods_and_checks": ["Plane-wave PAW DFT in VASP 6.6.1, as the difference of total energies with and without a core hole, corrected on a surface for the hole's periodic images. Each functional takes the same structure, which r²SCAN+rVV10 in our DFT code relaxed, mostly from a learned potential's proposal. Each element's binding energies are tied to one measured line, so the functionals' agreement on their size shows little, and it's their changes between members that test them. The runs have a frozen core, and on our test molecules r²SCAN's 2p shifts of Al, Si, P and S were on average 6 to 7% larger than all-electron PySCF's, by up to 0.6 eV, and some metals' were off by as large a share or more. A small shift whose initial- and final-state parts nearly cancel can be off by a larger one. A member with unlike atoms of an element gives the sort that its note names. Unless the quantity names an element, that atom can be of another element from one member to the next, as the one that binds comes first. Outside metals each face has its own zero, its vacuum level, so a change of binding energy between faces includes that of their potentials, and spectra wouldn't show it as it stands. Members can differ in their site and coverage, and their own records have the known errors."], "members": [{"member": "H2Se", "note": "3d5/2 of Se in H2Se, bonded to 2 H, and to 2 Mo of the surface; counted from free H2Se's Se bonded to 2 H; its sort is unchecked against measurements", "r²SCAN": -1.6, "RPBE": -1.83, "PBEsol": -1.55}, {"member": "HBr", "note": "3d5/2 of Br in HBr, bonded to H, and to 2 Mo of the surface; counted from free HBr's Br bonded to H", "r²SCAN": -1.72, "RPBE": -1.94, "PBEsol": -1.66}], "agreement": {"margin": 0.1, "all methods": {"on_each_member's_sign": {"agree": 2, "disagree": 0}, "on_each_pair's_order": {"agree": 1, "disagree": 0}}, "RPBE against r²SCAN": {"on_each_member's_sign": {"agree": 2, "disagree": 0}, "on_each_pair's_order": {"agree": 1, "disagree": 0}, "mean_difference": -0.225, "mean_absolute_difference_as_percent_of_the_mean_size": 13.6, "mean_absolute_difference_in_changes_between_members_as_percent_of_their_mean_size": 8.3}, "PBEsol against r²SCAN": {"on_each_member's_sign": {"agree": 2, "disagree": 0}, "on_each_pair's_order": {"agree": 1, "disagree": 0}, "mean_difference": 0.055, "mean_absolute_difference_as_percent_of_the_mean_size": 3.3, "mean_absolute_difference_in_changes_between_members_as_percent_of_their_mean_size": 8.3}}}, {"quantity": "shift from the substrate's own line, of a surface atom that the species has changed, in eV", "methods_and_checks": ["Plane-wave PAW DFT in VASP 6.6.1, as the difference of total energies with and without a core hole, corrected on a surface for the hole's periodic images. Each functional takes the same structure, which r²SCAN+rVV10 in our DFT code relaxed, mostly from a learned potential's proposal. Each element's binding energies are tied to one measured line, so the functionals' agreement on their size shows little, and it's their changes between members that test them. The runs have a frozen core, and on our test molecules r²SCAN's 2p shifts of Al, Si, P and S were on average 6 to 7% larger than all-electron PySCF's, by up to 0.6 eV, and some metals' were off by as large a share or more. A small shift whose initial- and final-state parts nearly cancel can be off by a larger one. A member with unlike atoms of an element gives the sort that its note names. Unless the quantity names an element, that atom can be of another element from one member to the next, as the one that binds comes first. Outside metals each face has its own zero, its vacuum level, so a change of binding energy between faces includes that of their potentials, and spectra wouldn't show it as it stands. Members can differ in their site and coverage, and their own records have the known errors."], "members": [{"member": "H2Se", "note": "3d5/2 of surface Mo bonded to 10 Mo, and to Se of the species; its sort is unchecked against measurements", "r²SCAN": -0.18, "RPBE": -0.2, "PBEsol": -0.2}, {"member": "HBr", "note": "3d5/2 of surface Mo bonded to 10 Mo, and to Br of the species", "r²SCAN": -0.17, "RPBE": -0.18, "PBEsol": -0.18}], "agreement": {"margin": 0.1, "all methods": {"on_each_member's_sign": {"agree": 2, "disagree": 0}, "on_each_pair's_order": {"agree": 0, "disagree": 0, "too_close_to_tell": 1}}, "RPBE against r²SCAN": {"on_each_member's_sign": {"agree": 2, "disagree": 0}, "on_each_pair's_order": {"agree": 0, "disagree": 0, "too_close_to_tell": 1}, "mean_difference": -0.015, "mean_absolute_difference_as_percent_of_the_mean_size": 8.6, "mean_absolute_difference_in_changes_between_members_as_percent_of_their_mean_size": null}, "PBEsol against r²SCAN": {"on_each_member's_sign": {"agree": 2, "disagree": 0}, "on_each_pair's_order": {"agree": 0, "disagree": 0, "too_close_to_tell": 1}, "mean_difference": -0.015, "mean_absolute_difference_as_percent_of_the_mean_size": 8.6, "mean_absolute_difference_in_changes_between_members_as_percent_of_their_mean_size": null}}}]}